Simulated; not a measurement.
{"formula": "Ti4WRh3", "space_group": "P4/mmm", "property": "optical response and colour of a metal", "method": {"name": "r²SCAN", "program": "dft", "known_error": "In our tests on 21 metals, its reflectance near 633 nm missed the measured one by 4 percentage points in the median, but by 19 to 28 in copper, TiN and AuAl₂, and in an earlier test by 38 in VN."}, "notes": ["The spectrum is that of independent particles, without local fields or spin–orbit coupling. The free electrons' damping isn't calculated, but taken as 0.1 eV. The transitions between bands are smeared by 0.1 eV, and their lifetimes, which would smooth peaks and dips, are left out.", "A reflectance is a flat surface's at normal incidence, and the colour is that of its mirror reflection in daylight. They and ε are means over polarisations. The film is free-standing and has that mean ε, and the sunlight is AM1.5G. The sphere is far smaller than the wavelength, and a value for a range is a mean over photon energy. The dip is the lowest clear local minimum from 390 to 750 nm, and its place is only rough.", "The lowest plasmon is taken as the first energy at which ε₁ rises through zero with an ε₂ under 2, or under 5 if that zero is sharp. The strongest peak of energy loss can lie far higher. Over 8 eV ε₁ often grazes zero, so the plasmon can be many eV wide, and another zero could have counted. Its energy hasn't been tested against measurement."], "values": {"unscreened_plasma_energy_of_free_electrons_eV": 4.18, "least_unscreened_plasma_energy_over_polarisations_eV": 2.66, "polarisation_of_plasmon_and_onset": "across c", "lowest_plasmon_eV": 12.03, "interband_onset_eV": null, "reflectance_percent": {"450 nm": 47, "550 nm": 53, "633 nm": 56, "650 nm": 57}, "permittivity_at_633_nm": {"ε1": -0.83, "ε2": 22}, "dip_in_reflectance": {"wavelength_nm": 420, "reflectance_percent": 47}, "interband_ε2": {"0.5 eV": 53, "0.75 eV": 50, "1 eV": 39, "1.25 eV": 39, "1.5 eV": 32, "2 eV": 22, "3 eV": 17, "5 eV": 12}, "plasmonic_quality_−ε1/ε2_at_633_nm": 0.04, "colour_CIELAB": {"L*": 78, "a*": -1, "b*": 5, "C*": 5}, "sunlight_absorbed_by_an_opaque_piece_percent": 40, "daylight_through_a_10_nm_film_percent": 21, "width_of_hyperbolic_range_eV": 0.0, "absorption_of_a_small_sphere_in_water_um2_per_um3": {"400 to 700 nm": 12, "700 to 1350 nm": 4.2}, "mean_interband_ε2_from_800_to_2500_nm": 42}, "structure": {"cell": {"a": 3.127, "c": 12.287}, "sites": [["Ti", "2g", 0, 0, 0.1244], ["Ti", "2g", 0, 0, 0.3758], ["W", "1c", 0.5, 0.5, 0], ["Rh", "1d", 0.5, 0.5, 0.5], ["Rh", "2h", 0.5, 0.5, 0.258]], "relaxed_in": "r²SCAN", "starting_structure": "a calculated one from the Alexandria database"}, "ground_state": {"method": "r²SCAN", "program": "dft", "energy_above_hull_meV_per_atom": 31, "magnetic_order": "none"}, "notes_on_the_results": {"notes": ["The free electrons' plasma energy is 4.18 eV (4.8 across c and 2.7 along c). The plasmon is given for light polarised across c, where the crystal conducts best. That polarisation's ε₁ first rises through zero at 1.90 eV, but with an ε₂ of 21 that is too damped to count as a plasmon. The lowest zero that is sharp, or has little loss, is the plasmon at 12.03 eV.", "Up to 8 eV, the mean ε₂ of the transitions between bands has a local peak of 24 at 3.6 eV. For light polarised across c, the ε₂ of the transitions between bands is already over 1 at 0.3 eV, the lowest energy that is looked at, so no onset is given. A clear window, in which it stays under 1 just above the plasmon, is looked for only where the plasmon lies under 5 eV.", "At 633 nm, by axis, ε is 1.1 + 20i across c and −4.7 + 27i along c. Depending on the polarisation, it reflects 53% across c and 62% along c, a contrast of 9 points.", "The absorption of a small sphere of it in water has no strong, clear peak between 0.5 and 5 eV, but rises to 40 μm² per μm³ by 5 eV. The sphere's plasmon needs ε₁ near −3.5 and a small ε₂.", "From 0.69 eV to 1.58 eV, ε₁ is negative for one polarisation and positive for another, and that is the widest of several such stretches. But to count as hyperbolic it has to be larger in size than ε₂ in both, and no such range is 0.05 eV wide. Within that stretch it comes nearest at 0.92 eV, where ε is −13 + 45i across c and 11 + 39i along c."]}, "run_times": {"this_property": ["r²SCAN single point with independent-particle optics (8 atoms, 484 k-points, 242-point k-mesh for the optics, 137 bands, k·p interpolation between the k-points): 1.9 min on 4 vCPUs (AMD EPYC)."]}}